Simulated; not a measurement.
{"series": "Loss of NEt2 from MMe3(NEt2) as a radical, in the gas", "what_changes": "the central atom, M", "about": "These values are gathered from the members' own records, and the series may have further members that aren't given here. A pair of members is compared in the methods that have both. The methods disagree on it if two put it in opposite orders, each by more than any stated margin, and it's otherwise too close to tell if one is within that margin. Signs are counted likewise. A percentage is null where the mean size is within the margin. Agreement between methods doesn't show that they're right.", "quantities": [{"quantity": "the reaction's enthalpy at 298 K, in kJ/mol", "methods_and_checks": ["Single points, in Gaussian bases, on PBE0-D3(BJ) structures, with shared vibrational and spin–orbit terms. CCSD(T) is in a triple-zeta basis, with MP2's correction to quadruple zeta. A member may never have been made. The check that follows covers only the members that are marked as within it. On 36 measured main-group bond enthalpies (nearly all to H, halogens or alkyls, and none of them to Ga or In), ωB97M-V is off by a mean of 10 kJ/mol (3.1%), and passes the marks that were set beforehand."], "members": [{"member": "SiMe3(NEt2)", "ωB97M-V": 399.6, "PBE0-D3(BJ)": 369.8, "r²SCAN-D4": 355.6, "ωB97M(2)": 399.8, "CCSD(T)": 396.8}, {"member": "GeMe3(NEt2)", "ωB97M-V": 308.4, "PBE0-D3(BJ)": 294.1, "r²SCAN-D4": 279.0, "ωB97M(2)": 318.9, "CCSD(T)": 319.8}, {"member": "SnMe3(NEt2)", "ωB97M-V": 263.3, "PBE0-D3(BJ)": 248.1, "r²SCAN-D4": 233.3, "ωB97M(2)": 271.6, "CCSD(T)": 273.0}], "agreement": {"margin": 4.0, "all methods": {"on_each_member's_sign": {"agree": 3, "disagree": 0}, "on_each_pair's_order": {"agree": 3, "disagree": 0}}, "PBE0-D3(BJ) against ωB97M-V": {"on_each_member's_sign": {"agree": 3, "disagree": 0}, "on_each_pair's_order": {"agree": 3, "disagree": 0}, "mean_difference": -19.8, "mean_absolute_difference_as_percent_of_the_mean_size": 6.1, "mean_absolute_difference_in_changes_between_members_as_percent_of_their_mean_size": 11.4}, "r²SCAN-D4 against ωB97M-V": {"on_each_member's_sign": {"agree": 3, "disagree": 0}, "on_each_pair's_order": {"agree": 3, "disagree": 0}, "mean_difference": -34.5, "mean_absolute_difference_as_percent_of_the_mean_size": 10.6, "mean_absolute_difference_in_changes_between_members_as_percent_of_their_mean_size": 10.7}, "ωB97M(2) against ωB97M-V": {"on_each_member's_sign": {"agree": 3, "disagree": 0}, "on_each_pair's_order": {"agree": 3, "disagree": 0}, "mean_difference": 6.33, "mean_absolute_difference_as_percent_of_the_mean_size": 2.0, "mean_absolute_difference_in_changes_between_members_as_percent_of_their_mean_size": 7.6}, "CCSD(T) against ωB97M-V": {"on_each_member's_sign": {"agree": 3, "disagree": 0}, "on_each_pair's_order": {"agree": 3, "disagree": 0}, "mean_difference": 6.1, "mean_absolute_difference_as_percent_of_the_mean_size": 2.5, "mean_absolute_difference_in_changes_between_members_as_percent_of_their_mean_size": 10.4}}}, {"quantity": "the length of the bond that breaks, in Å", "methods_and_checks": ["Relaxed in PBE0-D3(BJ), in the DFT code. On 33 measured gas-phase bond lengths, PBE0-D3(BJ) is off by a mean of 0.009 Å (0.5%), and passes the marks that were set beforehand."], "members": [{"member": "SiMe3(NEt2)", "PBE0-D3(BJ)": 1.729}, {"member": "GeMe3(NEt2)", "PBE0-D3(BJ)": 1.843}, {"member": "SnMe3(NEt2)", "PBE0-D3(BJ)": 2.054}]}]}